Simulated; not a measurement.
{"series": "Loss of X from GaX as a radical, in the gas", "what_changes": "the ligand X", "about": "These values are gathered from the members' own records, and the series may have further members that aren't given here. A pair of members is compared in the methods that have both. The methods disagree on it if two put it in opposite orders, each by more than any stated margin, and it's otherwise too close to tell if one is within that margin. Signs are counted likewise. A percentage is null where the mean size is within the margin. Agreement between methods doesn't show that they're right.", "quantities": [{"quantity": "the reaction's enthalpy at 298 K, in kJ/mol", "methods_and_checks": ["Single points, in Gaussian bases, on PBE0-D3(BJ) structures, with shared vibrational and spin–orbit terms. CCSD(T) is in a triple-zeta basis, with MP2's correction to quadruple zeta. A member may never have been made. The check that follows covers only the members that are marked as within it. On 36 measured main-group bond enthalpies (nearly all to H, halogens or alkyls, and none of them to Ga or In), ωB97M-V is off by a mean of 10 kJ/mol (3.1%), and passes the marks that were set beforehand."], "members": [{"member": "GaCp (X = Cp)", "ωB97M-V": 350.2, "PBE0-D3(BJ)": 348.9, "r²SCAN-D4": 347.4, "ωB97M(2)": 364.5, "CCSD(T)": 355.7}, {"member": "Ga(MeCp) (X = MeCp, methylcyclopentadienyl)", "ωB97M-V": 337.7, "PBE0-D3(BJ)": 335.7, "r²SCAN-D4": 334.0, "ωB97M(2)": 353.3, "CCSD(T)": 346.1}, {"member": "Ga(EtCp) (X = EtCp, ethylcyclopentadienyl)", "ωB97M-V": 338.6, "PBE0-D3(BJ)": 336.2, "r²SCAN-D4": 334.4, "ωB97M(2)": 354.9, "CCSD(T)": 347.6}, {"member": "Ga(iPrCp) (X = iPrCp, isopropylcyclopentadienyl)", "ωB97M-V": 340.8, "PBE0-D3(BJ)": 338.0, "r²SCAN-D4": 336.2, "ωB97M(2)": 356.4, "CCSD(T)": 348.8}, {"member": "Ga(C5Me5) (X = C5Me5, pentamethylcyclopentadienyl)", "ωB97M-V": 321.9, "PBE0-D3(BJ)": 316.7, "r²SCAN-D4": 314.8, "ωB97M(2)": 339.6, "CCSD(T)": 333.6}, {"member": "Ga(allyl) (X = allyl, allyl)", "note": "The DFT code warned of allyl in CCSD(T) (reference not lowest), so that method's value is less sure.", "ωB97M-V": 219.1, "PBE0-D3(BJ)": 218.0, "r²SCAN-D4": 214.6, "ωB97M(2)": 227.0, "CCSD(T)": 220.7}, {"member": "GaH (X = H)", "ωB97M-V": 274.3, "PBE0-D3(BJ)": 262.9, "r²SCAN-D4": 268.2, "ωB97M(2)": 273.6, "CCSD(T)": 274.3}, {"member": "GaMe (X = Me)", "ωB97M-V": 262.1, "PBE0-D3(BJ)": 255.9, "r²SCAN-D4": 245.3, "ωB97M(2)": 264.8, "CCSD(T)": 259.7}, {"member": "GaEt (X = Et)", "ωB97M-V": 234.1, "PBE0-D3(BJ)": 227.3, "r²SCAN-D4": 215.8, "ωB97M(2)": 239.2, "CCSD(T)": 236.8}, {"member": "GaF (X = F)", "ωB97M-V": 578.2, "PBE0-D3(BJ)": 565.5, "r²SCAN-D4": 581.1, "ωB97M(2)": 581.3, "CCSD(T)": 575.9}, {"member": "GaCl (X = Cl)", "ωB97M-V": 461.0, "PBE0-D3(BJ)": 458.6, "r²SCAN-D4": 465.5, "ωB97M(2)": 460.6, "CCSD(T)": 453.9}, {"member": "GaBr (X = Br)", "ωB97M-V": 392.8, "PBE0-D3(BJ)": 401.9, "r²SCAN-D4": 408.5, "ωB97M(2)": 403.4, "CCSD(T)": 399.4}, {"member": "GaI (X = I)", "note": "Ga has a degenerate ground state, whose spin–orbit lowering (about 7 kJ/mol to first order) is treated only roughly, and may be missed in part or wholly. Every method shares that error.", "ωB97M-V": 318.1, "PBE0-D3(BJ)": 332.7, "r²SCAN-D4": 334.1, "ωB97M(2)": 332.1, "CCSD(T)": 328.8}, {"member": "Ga(NH2) (X = NH2, amido)", "ωB97M-V": 358.9, "PBE0-D3(BJ)": 350.0, "r²SCAN-D4": 349.2, "ωB97M(2)": 364.8, "CCSD(T)": 357.8}, {"member": "Ga(NMe2) (X = NMe2, dimethylamido)", "ωB97M-V": 298.9, "PBE0-D3(BJ)": 292.7, "r²SCAN-D4": 290.0, "ωB97M(2)": 310.4, "CCSD(T)": 308.3}, {"member": "Ga(NEtMe) (X = NEtMe, ethylmethylamido)", "ωB97M-V": 298.2, "PBE0-D3(BJ)": 292.4, "r²SCAN-D4": 290.1, "ωB97M(2)": 309.8, "CCSD(T)": 308.2}, {"member": "Ga(NEt2) (X = NEt2, diethylamido)", "ωB97M-V": 296.3, "PBE0-D3(BJ)": 290.8, "r²SCAN-D4": 288.7, "ωB97M(2)": 307.7, "CCSD(T)": 306.6}, {"member": "Ga(OH) (X = OH, hydroxo)", "ωB97M-V": 453.2, "PBE0-D3(BJ)": 442.1, "r²SCAN-D4": 450.2, "ωB97M(2)": 460.8, "CCSD(T)": 454.5}, {"member": "Ga(OMe) (X = OMe, methoxo)", "ωB97M-V": 388.8, "PBE0-D3(BJ)": 376.8, "r²SCAN-D4": 382.0, "ωB97M(2)": 400.2, "CCSD(T)": 398.1}, {"member": "Ga(OEt) (X = OEt, ethoxo)", "ωB97M-V": 388.9, "PBE0-D3(BJ)": 377.3, "r²SCAN-D4": 382.2, "ωB97M(2)": 401.4, "CCSD(T)": 400.5}, {"member": "Ga(OiPr) (X = OiPr, isopropoxo)", "ωB97M-V": 397.4, "PBE0-D3(BJ)": 386.1, "r²SCAN-D4": 390.6, "ωB97M(2)": 409.0, "CCSD(T)": 407.3}, {"member": "Ga(OtBu) (X = OtBu, tert-butoxo)", "ωB97M-V": 399.1, "PBE0-D3(BJ)": 387.7, "r²SCAN-D4": 392.1, "ωB97M(2)": 411.2, "CCSD(T)": 409.6}, {"member": "Ga(OAc) (X = OAc, acetato)", "note": "The DFT code warned of OAc in CCSD(T) (other roots, reference not lowest), so that method's value is less sure.", "ωB97M-V": 460.3, "PBE0-D3(BJ)": 437.1, "r²SCAN-D4": 428.3, "ωB97M(2)": 460.2, "CCSD(T)": 458.4}, {"member": "Ga(acac) (X = acac, acetylacetonato)", "ωB97M-V": 415.2, "PBE0-D3(BJ)": 411.3, "r²SCAN-D4": 418.6, "ωB97M(2)": 423.2, "CCSD(T)": 414.1}, {"member": "Ga(tfac) (X = tfac, trifluoroacetylacetonato)", "ωB97M-V": 423.5, "PBE0-D3(BJ)": 419.6, "r²SCAN-D4": 426.6, "ωB97M(2)": 431.0, "CCSD(T)": 422.8}, {"member": "Ga(hfac) (X = hfac, hexafluoroacetylacetonato)", "ωB97M-V": 442.1, "PBE0-D3(BJ)": 439.5, "r²SCAN-D4": 445.4, "ωB97M(2)": 448.9, "CCSD(T)": 440.7}, {"member": "Ga(thd) (X = thd, 2,2,6,6-tetramethyl-3,5-heptanedionato)", "ωB97M-V": 425.7, "PBE0-D3(BJ)": 420.8, "r²SCAN-D4": 426.8, "ωB97M(2)": 434.7, "CCSD(T)": 426.9}, {"member": "Ga(acnac) (X = acnac, 4-methylamino-3-penten-2-onato)", "ωB97M-V": 393.6, "PBE0-D3(BJ)": 390.5, "r²SCAN-D4": 395.7, "ωB97M(2)": 405.5, "CCSD(T)": 397.6}, {"member": "Ga(nacnac) (X = nacnac, N,N'-dimethyl-2,4-pentanediiminato)", "ωB97M-V": 383.9, "PBE0-D3(BJ)": 384.9, "r²SCAN-D4": 388.8, "ωB97M(2)": 400.2, "CCSD(T)": 391.3}, {"member": "Ga(Me-amd) (X = Me-amd, N,N'-dimethylacetamidinato)", "note": "The DFT code warned of Me-amd in CCSD(T) (reference not lowest), so that method's value is less sure.", "ωB97M-V": 348.4, "PBE0-D3(BJ)": 343.0, "r²SCAN-D4": 341.3, "ωB97M(2)": 359.5, "CCSD(T)": 353.8}, {"member": "Ga(iPr-fmd) (X = iPr-fmd, N,N'-diisopropylformamidinato)", "ωB97M-V": 349.0, "PBE0-D3(BJ)": 344.3, "r²SCAN-D4": 341.2, "ωB97M(2)": 359.6, "CCSD(T)": 354.5}, {"member": "Ga(iPr-amd) (X = iPr-amd, N,N'-diisopropylacetamidinato)", "ωB97M-V": 352.7, "PBE0-D3(BJ)": 347.7, "r²SCAN-D4": 345.1, "ωB97M(2)": 363.3, "CCSD(T)": 358.6}, {"member": "Ga(guan) (X = guan, N,N'-diisopropyl-2-dimethylamidoguanidinato)", "note": "The DFT code warned of guan in CCSD(T) (reference not lowest), so that method's value is less sure.", "ωB97M-V": 357.8, "PBE0-D3(BJ)": 351.7, "r²SCAN-D4": 350.4, "ωB97M(2)": 367.8, "CCSD(T)": 363.9}, {"member": "Ga(triaz) (X = triaz, 1,3-diisopropyltriazenido)", "note": "The DFT code warned of triaz in CCSD(T) (reference not lowest), so that method's value is less sure.", "ωB97M-V": 332.4, "PBE0-D3(BJ)": 318.4, "r²SCAN-D4": 311.9, "ωB97M(2)": 341.0, "CCSD(T)": 337.6}, {"member": "Ga(dmae) (X = dmae, 2-dimethylaminoethoxo)", "ωB97M-V": 425.6, "PBE0-D3(BJ)": 405.4, "r²SCAN-D4": 399.7, "ωB97M(2)": 438.0, "CCSD(T)": 441.3}, {"member": "Ga(dmap) (X = dmap, 1-dimethylamino-2-propoxo)", "ωB97M-V": 427.4, "PBE0-D3(BJ)": 407.5, "r²SCAN-D4": 401.4, "ωB97M(2)": 440.1, "CCSD(T)": 443.9}, {"member": "Ga(dmamp) (X = dmamp, 1-dimethylamino-2-methyl-2-propoxo)", "note": "The DFT code warned of dmamp in CCSD(T) (large singles), so that method's value is less sure.", "ωB97M-V": 424.5, "PBE0-D3(BJ)": 404.3, "r²SCAN-D4": 397.4, "ωB97M(2)": 437.9, "CCSD(T)": 442.6}, {"member": "Ga(mmp) (X = mmp, 1-methoxy-2-methyl-2-propoxo)", "ωB97M-V": 420.7, "PBE0-D3(BJ)": 404.4, "r²SCAN-D4": 403.4, "ωB97M(2)": 432.2, "CCSD(T)": 432.2}, {"member": "Ga(dmp) (X = dmp, 3-dimethylaminopropyl)", "ωB97M-V": 286.1, "PBE0-D3(BJ)": 280.8, "r²SCAN-D4": 275.3, "ωB97M(2)": 295.2, "CCSD(T)": 292.5}], "agreement": {"margin": 4.0, "all methods": {"on_each_member's_sign": {"agree": 39, "disagree": 0}, "on_each_pair's_order": {"agree": 662, "disagree": 27, "too_close_to_tell": 52}}, "PBE0-D3(BJ) against ωB97M-V": {"on_each_member's_sign": {"agree": 39, "disagree": 0}, "on_each_pair's_order": {"agree": 682, "disagree": 9, "too_close_to_tell": 50}, "mean_difference": -6.98, "mean_absolute_difference_as_percent_of_the_mean_size": 2.2, "mean_absolute_difference_in_changes_between_members_as_percent_of_their_mean_size": 10.1}, "r²SCAN-D4 against ωB97M-V": {"on_each_member's_sign": {"agree": 39, "disagree": 0}, "on_each_pair's_order": {"agree": 677, "disagree": 15, "too_close_to_tell": 49}, "mean_difference": -6.8, "mean_absolute_difference_as_percent_of_the_mean_size": 2.6, "mean_absolute_difference_in_changes_between_members_as_percent_of_their_mean_size": 14.5}, "ωB97M(2) against ωB97M-V": {"on_each_member's_sign": {"agree": 39, "disagree": 0}, "on_each_pair's_order": {"agree": 696, "disagree": 0, "too_close_to_tell": 45}, "mean_difference": 9.92, "mean_absolute_difference_as_percent_of_the_mean_size": 2.7, "mean_absolute_difference_in_changes_between_members_as_percent_of_their_mean_size": 6.4}, "CCSD(T) against ωB97M-V": {"on_each_member's_sign": {"agree": 39, "disagree": 0}, "on_each_pair's_order": {"agree": 696, "disagree": 1, "too_close_to_tell": 44}, "mean_difference": 5.83, "mean_absolute_difference_as_percent_of_the_mean_size": 1.8, "mean_absolute_difference_in_changes_between_members_as_percent_of_their_mean_size": 8.3}}}, {"quantity": "the length of the bond that breaks, in Å", "methods_and_checks": ["Relaxed in PBE0-D3(BJ), in the DFT code. On 33 measured gas-phase bond lengths, PBE0-D3(BJ) is off by a mean of 0.009 Å (0.5%), and passes the marks that were set beforehand."], "members": [{"member": "GaH (X = H)", "PBE0-D3(BJ)": 1.674}, {"member": "GaMe (X = Me)", "PBE0-D3(BJ)": 2.027}, {"member": "GaEt (X = Et)", "PBE0-D3(BJ)": 2.038}, {"member": "GaF (X = F)", "PBE0-D3(BJ)": 1.783}, {"member": "GaCl (X = Cl)", "PBE0-D3(BJ)": 2.215}, {"member": "GaBr (X = Br)", "PBE0-D3(BJ)": 2.367}, {"member": "GaI (X = I)", "PBE0-D3(BJ)": 2.59}, {"member": "Ga(NH2) (X = NH2, amido)", "PBE0-D3(BJ)": 1.865}, {"member": "Ga(NMe2) (X = NMe2, dimethylamido)", "PBE0-D3(BJ)": 1.873}, {"member": "Ga(NEtMe) (X = NEtMe, ethylmethylamido)", "PBE0-D3(BJ)": 1.881}, {"member": "Ga(NEt2) (X = NEt2, diethylamido)", "PBE0-D3(BJ)": 1.894}, {"member": "Ga(OH) (X = OH, hydroxo)", "PBE0-D3(BJ)": 1.805}, {"member": "Ga(OMe) (X = OMe, methoxo)", "PBE0-D3(BJ)": 1.787}, {"member": "Ga(OEt) (X = OEt, ethoxo)", "PBE0-D3(BJ)": 1.79}, {"member": "Ga(OiPr) (X = OiPr, isopropoxo)", "PBE0-D3(BJ)": 1.789}, {"member": "Ga(OtBu) (X = OtBu, tert-butoxo)", "PBE0-D3(BJ)": 1.788}]}]}